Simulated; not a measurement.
{"step": "RuO3(OH)* → RuO3* + OH*", "face": "Ru(10-15)", "about": "Part of a network of reactions for the thermal atomic layer deposition of Ru on itself. The slab was cut from the crystal at rev-vdW-DF2's lattice (a = 2.711, c = 4.276 Å), and is 7.2 Å thick, with its lowest 50% of atoms held. It has narrow (0001) terraces, between steps of both close-packed sorts. In rev-vdW-DF2's tests of this slab with Cl, CO and an adatom, a finer k-mesh than the energies' moved an energy of adsorption by up to 0.01 eV (0.6%), a wider cell (where the site was the same) by 0.01 eV (0.6%), and more held layers by 0.13 eV (7.0%), where the percentages are of those energies' mean size.", "method": "Plane-wave PAW DFT in our DFT code. rev-vdW-DF2 made the structures and vibrations, from starts that learned potentials proposed, and r²SCAN+rVV10, optB88-vdW and RPBE are single points on those structures. optB88-vdW is close kin to rev-vdW-DF2, so their agreement shows little, and RPBE has no dispersion, so it binds large fragments too weakly. A star marks what is adsorbed. Each fragment is alone in its cell on a clean face, where a film that grows is crowded and rough. Energies are electronic, with no zero-point energy unless they say so. The slab is Ru80, with its lowest 40 atoms held, in a cell of 1.35 nm² by 22.5 Å, with a dipole correction. Its k-mesh is 2×2 shifted for structures and 3×3 for energies, which are extrapolated from a Gaussian smearing of 0.2 eV. Each energy had a search for lower electronic states. rev-vdW-DF2's also tested for a magnet, and the other methods have spin only where it found one. Wavenumbers are with the slab held still, so by the reduced mass the stretch of a bond to one of its atoms is too low, by up to about half where that atom is much the lighter. Reactants and products are each at their lowest found, and apart, from runs that aren't among those timed here. Atoms count as bonded within 1.22 times the sum of their covalent radii plus 0.1 Å, and hollows of different stacking aren't told apart.", "search": "The learned potential PET-MAD began 18 scans and 40 guesses with the bonds half made, and refined the lowest, which it also tried at 24 other places. Another learned potential climbed from 32 copies of the lowest tops. DFT tried 4 of the lowest paths, and a lower one may exist. Moves between sites and conformers are taken to be faster than the step. One calculator jumped between all these structures, which is the likely cause of any warning on its trajectory's energy.", "known_errors": ["Against 15 barriers of small molecules on Ru, Rh, Ir and NiAl, derived from measurements (three are those of functionals that match molecular beams, one of them RPBE), the mean absolute error was 0.41 eV (46% of the mean size) in rev-vdW-DF2, 0.50 (55%) in r²SCAN+rVV10, 0.35 (39%) in optB88-vdW and 0.16 (18%) in RPBE. On average rev-vdW-DF2 put the 7 from the gas 0.56 eV (77%) too low, the 5 splittings on the surface 0.29 eV (31%) too low and the 3 recombinations 0.28 eV (22%) too high. In rev-vdW-DF2, 29 differences between them of over 0.2 eV (0.87 on average) were 58% off, and 86% had the right sign. So rev-vdW-DF2 missed our pass mark (0.2 eV and 25%, with differences under 50% off and 85% right in sign). RPBE met it. Trends between faces are barely tested. No measured case had a halogen, a precursor or a large ligand, or was on Mo or a silicide.", "In all 26 whole reactions that were checked against tabulated enthalpies (of metal halides, carbonyls and RuO₄), all four methods put the way from the gaseous precursor to the film too far uphill, by a mean 1.6 to 1.9 eV a molecule (47% to 57% of the mean size). Their spread doesn't show this error, and how it's shared among the steps is unknown.", "A random 162 steps were searched again on PET-MAD alone, about three times as hard and from another seed. In rev-vdW-DF2 its top was over 0.1 eV lower (about 14% of a typical barrier) in 24, and that much higher in 11. Only 10 of the lower ones were converged saddles that lead to the products, and those were at most 0.5 eV lower.", "As a test of the program alone, VASP made r²SCAN+rVV10 single points on the same structures for 1099 steps of smaller fragments without spin. Its barriers differed from our DFT code's by a mean 0.004 eV (0.6% of their mean size), and by at most 0.03."], "outcome": "The top is a saddle that was converged on DFT's forces, with a negative curvature along its mode. DFT relaxations from its two sides gave the structures before and after it. Those could stop at 0.05 eV/Å, so either may be a shelf and no true minimum.", "top_above_the_reactants_eV": {"rev-vdW-DF2": 0.28, "r²SCAN+rVV10": 0.3, "optB88-vdW": 0.28, "RPBE": 0.23, "range": "0.07 eV, 26% of their mean size (0.02 eV without RPBE)"}, "reaction_energy_eV": {"rev-vdW-DF2": -0.67, "r²SCAN+rVV10": -0.67, "optB88-vdW": -0.64, "RPBE": -0.85, "range": "0.21 eV, 30% of their mean size (0.03 eV without RPBE)", "signs": "agree"}, "rates": {"about": "By transition-state theory, at kT/h over the highest in free energy of the top and the two sides, with no tunnelling, diffusion or count of equivalent paths. Where two fragments meet, a constant is per site, and is to be multiplied by both coverages. The adsorbate's atoms vibrate harmonically on a rigid slab, with imaginary modes and those under 50 cm⁻¹ raised to that, which understates the entropy of what is loosely bound.", "°C": [200, 300, 400], "forward": {"rev-vdW-DF2_zero_point_change_to_the_top_eV": -0.04, "rev-vdW-DF2_prefactor_over_the_top_at_300_°C_per_s": "1.2e+13", "log10_rate_constant_per_s": {"rev-vdW-DF2": [10.5, 11.0, 11.3], "r²SCAN+rVV10": [10.3, 10.8, 11.2], "optB88-vdW": [10.5, 11.0, 11.4], "RPBE": [11.0, 11.4, 11.7], "range": [0.7, 0.6, 0.5], "range_without_RPBE": [0.2, 0.2, 0.2]}}, "backward": {"rev-vdW-DF2_zero_point_change_to_the_top_eV": -0.03, "rev-vdW-DF2_prefactor_over_the_top_at_300_°C_per_s": "4.8e+12", "log10_rate_constant_per_s": {"rev-vdW-DF2": [2.8, 4.6, 5.8], "r²SCAN+rVV10": [2.6, 4.4, 5.7], "optB88-vdW": [3.2, 4.9, 6.0], "RPBE": [1.5, 3.4, 4.8], "range": [1.7, 1.5, 1.2], "range_without_RPBE": [0.6, 0.5, 0.3]}}}, "in_rev-vdW-DF2": {"apart": {"RuO3(OH)*": "Ru to 5 Ru; O to 1 Ru (×3); O to 2 Ru", "RuO3*": "Ru to 5 Ru; O to 2 Ru; O to 1 Ru (×2)", "OH*": "O to 2 Ru"}, "along_the_path": {"before": {"eV_against_the_top_on_the_structures_mesh": -0.28, "parting_Ru1–O2_Å": 2.15, "bonded": "Ru to 5 Ru; O to 1 Ru (×3); O to 2 Ru"}, "top": {"eV_against_the_top_on_the_structures_mesh": 0.0, "parting_Ru1–O2_Å": 2.69, "bonded": "Ru to 5 Ru; O to 1 Ru (×3); O to 2 Ru"}, "after": {"eV_against_the_top_on_the_structures_mesh": -0.68, "parting_Ru1–O2_Å": 4.33, "bonded": "Ru to 5 Ru; O to 3 Ru; O to 2 Ru; O to 1 Ru (×2)"}}, "at_the_top": {"bonds_to_the_slab_Å": {"Ru1–Ru(s)": [2.65, 2.7, 2.72, 2.85, 2.88], "O2–Ru(s)": [2.09], "O4–Ru(s)": [2.01, 2.14], "O5–Ru(s)": [1.86], "O6–Ru(s)": [1.88]}, "own_bonds_Å": {"O2–H3": 0.98, "Ru1–O4": 2.05, "Ru1–O5": 1.93, "Ru1–O6": 1.91}, "bader_charge_e": -1.96, "bader_charges_e": {"Ru1": 1.01, "O2": -1.06, "H3": 0.55, "O4": -0.88, "O5": -0.77, "O6": -0.81}, "work_function_eV": {"clean": 4.87, "with_it": 5.06}, "d_band_centre_of_the_bonded_atoms_when_clean_eV": -1.47, "largest_move_of_a_slab_atom_Å": 0.1, "wavenumbers_cm-1": "177i 93 119 139 160 186 230 260 331 397 437 459 468 478 568 581 668 3575", "structure_Å": "Ru1 0.00 0.00 0.81; O2 -2.11 1.62 1.16; H3 -1.97 2.31 1.84; O4 -1.50 -1.39 0.79; O5 1.31 -1.31 1.34; O6 1.03 1.49 1.42; Ru(s) -0.06 1.36 -1.52; Ru(s) 0.24 -1.35 -1.54; Ru(s) -2.11 -0.27 -0.76; Ru(s) 2.16 1.64 -0.08; Ru(s) 2.48 -1.14 -0.10; Ru(s) -2.40 2.43 -0.75; Ru(s) -1.78 -2.91 -0.69"}}, "run_times": ["a search for a fragment's poses with the learned potential PET-MAD (86 atoms): 1,066 s on 16 vCPUs (Intel Xeon).", "a search for a step's saddles with the learned potential PET-MAD (86 atoms): 1,377 s on 16 vCPUs (Intel Xeon).", "rev-vdW-DF2 search for a saddle and its ends in our DFT code, with the learned potential PET-MAD choosing the steps, 2 runs (86 atoms): 1,273 to 1,347 s each on 16 vCPUs (Intel Xeon).", "rev-vdW-DF2 relaxation of a slab in our DFT code (80 atoms): 45 s on 16 vCPUs (AMD EPYC).", "rev-vdW-DF2 single point on a slab in our DFT code, with a search for lower electronic states, 3 runs (80 to 86 atoms): 29 to 1,363 s each on 16 vCPUs (AMD EPYC, Intel Xeon).", "r²SCAN+rVV10 single point on a slab in our DFT code, with a search for lower electronic states, 2 runs (80 to 86 atoms): 156 to 347 s each on 16 vCPUs (AMD EPYC, Intel Xeon).", "optB88-vdW single point on a slab in our DFT code, with a search for lower electronic states, 2 runs (80 to 86 atoms): 54 to 91 s each on 16 vCPUs (AMD EPYC).", "RPBE single point on a slab in our DFT code, with a search for lower electronic states, 2 runs (80 to 86 atoms): 37 to 58 s each on 16 vCPUs (AMD EPYC).", "searches for saddles and their ends with a learned potential, and not DFT (86 atoms): 50 s on one shared H100.", "rev-vdW-DF2 force constants of an adsorbate by finite differences in our DFT code (86 atoms): 643 s on 16 vCPUs (AMD EPYC)."]}